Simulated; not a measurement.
{"formula": "Sc3As", "space_group": "Cmcm", "property": "altermagnetism and spin splitting", "method": {"name": "r²SCAN", "program": "dft", "known_error": "Its classing of a given order agreed with a second analysis for all 137 antiferromagnets in our tests, so it is as sure as the calculated order and structure."}, "caution": "The crystal's structure or ground state is in some doubt; see the notes after the results.", "values": {"is_altermagnet": false, "largest_spin_moment_within_a_sphere_μB": 0.33, "best_other_order_less_best_altermagnet_meV_per_magnetic_atom": -11}, "structure": {"cell": {"a": 3.734, "b": 11.021, "c": 8.387}, "sites": [["Sc", "4c", 0, 0.0639, 0.25], ["Sc", "8f", 0, 0.3623, 0.0523], ["As", "4c", 0, 0.7555, 0.25]], "relaxed_in": "r²SCAN", "starting_structure": "a calculated one from the Alexandria database"}, "ground_state": {"method": "r²SCAN", "program": "dft", "energy_above_hull_meV_per_atom": 1, "magnetic_order": "antiferromagnetic"}, "notes_on_the_results": {"notes": ["In the calculated order, spins are opposed in all of the Sc2–Sc2 pairs at 3.16 Å and in none at 3.22 Å. An element's sites are numbered as they come in the structure. The real crystal's pattern can be another.", "It isn't an altermagnet, since a translation takes one spin's atoms to the other's, which makes the two spins' bands the same at every k-point. Of the orders that were searched, the best altermagnet lies 11 meV per Sc higher. That compares the best order of each sort on the structure and k-points of the search's rougher runs, and so leaves out what each gains by relaxing.", "The remaining notes are on the crystal's structure and ground state.", "DFT often gives a metal weak moments that the real one lacks, so this one's may not be real."]}}